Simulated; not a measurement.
{"material": "amorphous Si₀.₉Sc₀.₁O₁.₉₅ on InAlAs₂", "family": "amorphous insulators on silicon, germanium and other cubic channels", "design": {"channel": "InAlAs2", "host": "Si", "guest": "Sc", "share": 0.1, "nitrogen": 0}, "what": "one periodic stack of amorphous Si₀.₉Sc₀.₁O₁.₉₅ and InAlAs₂(001), with two interfaces", "formula": "Al24In24Sc6As40O119Si49", "method": "A stack is periodic, with two abrupt interfaces on InAlAs₂(001), and has no native oxide, interlayer, hydrogen or fixed charge. Both of the channel's faces end in Al and In. The insulator has just enough extra anions to take the electrons of the faces' cut bonds. The channel is an unstrained, ordered cell of eight atoms, and not a random alloy. The insulator was melted and quenched between the faces by the learned potential PET-MAD, with every mass set to 25 u, under restraints that keep the channel whole, its back bonds free of anions, the anions apart and the film unpolarised. Then r²SCAN relaxed it for up to about eight steps at one k-point, with the channel's inner planes held, and lined up the two sides by the potentials at their atoms. The insulator's edges are medians over 6 cells of the glass alone, which PET-MAD quenched and r²SCAN relaxed. They are from PBE0 with 1/ε∞ of exact exchange, in one snapshot of PET-MAD's zero-point and 300 K vibrations. The channel's edges are HSE06's at r²SCAN's lattice, with the valence edge raised as spin–orbit coupling raises r²SCAN's. The code is our DFT code, but for the channel's lattice and spin–orbit shift and the glass's ε∞, which are VASP's.", "check_against_measurements": {"summary": "This method failed its check, against internal photoemission from one group on 12 channels and photoemission from seven groups on silicon. Between channels, a change in the insulator's conduction edge over the channel's valence edge was 0.68 eV off (root mean square), where 0.5 was allowed and predicting no change gives 0.70. A change of insulator was 0.69 eV off for electrons, against 0.64, and 0.87 for holes, against 0.92. Without silica, both were about twice as far off as predicting no change. Against internal photoemission, the conduction edges of insulators other than silica lay 0.5 eV too low on silicon, on average, and 0.5 eV too high on germanium. Barriers for holes were 0.7 eV too high on average, and Al₂O₃'s and HfO₂'s on silicon 0.9 to 2.3 eV too high. Nine of the alloy channels weren't compared, SiGe among them. The channel's gap, which the barrier for electrons subtracts, is unchecked, as are the density, the permittivity and the bonds.", "properties": {}}, "caveats": ["The potential feels no long-range field, and it sets where the ions near the interface end up, and so the interface's dipole. Melting eight pairs again in r²SCAN moved their mean barriers by up to 0.7 eV, and the standard errors leave that out.", "A stack has a gap if r²SCAN gives it over 0.3 eV at its one k-point. The others are averaged in, and the mean is unsound if they are the majority.", "By our own rule, a cell is partly crystallised if its cations' strongest Bragg peak is over half a perfect crystal's. Glassy ones have 0.15 to 0.4 of it, and some lie between.", "The hybrid's gaps of these glasses can miss those of real films by about 2 eV either way. Silica's is 9.9 eV against a measured 8.9 (Afanas'ev and Stesmans, 2000)."], "this_stack": {"electron_barrier_ev": 2.806, "hole_barrier_ev": 4.961, "r2scan_gap_at_one_k_point_ev": 1.853}, "mean_of_all_stacks": {"electron_barrier_ev": 3.291, "hole_barrier_ev": 4.475, "percent_with_a_gap": 90.0}, "partly_crystallised": false, "strongest_bragg_peak_of_the_cations": 0.151, "mean_atom_of_the_channel_faces": {"bonds_to_insulator_anions": 2.188, "bonds_to_insulator_cations": 0.125, "bonds_along_the_face": 0.0, "share_with_under_four_bonds": 0.062}, "largest_force_left_ev_angstrom": 0.08, "quench_ps": 13.8, "structure_from_learned_potential": {"lattice_angstrom": [[11.771, 0.0, 0.0], [0.0, 11.771, 0.0], [0.0, 0.0, 33.133]], "sites_fractional": [["Al", 0.0413, 0.0379, 0.4437], ["In", 0.265, 0.251, 0.4264], ["Al", 0.0048, 0.4854, 0.4567], ["In", 0.2822, 0.7897, 0.4431], ["Al", 0.5014, 0.0122, 0.4396], ["In", 0.7138, 0.2086, 0.4376], ["Al", 0.4788, 0.4914, 0.457], ["In", 0.7759, 0.7686, 0.4403], ["As", 0.1077, 0.3803, 0.4006], ["As", 0.4018, 0.1257, 0.3881], ["As", 0.1159, 0.8779, 0.4007], ["As", 0.3916, 0.6268, 0.4051], ["As", 0.6111, 0.3845, 0.4054], ["As", 0.893, 0.1292, 0.3994], ["As", 0.6119, 0.8692, 0.4], ["As", 0.9009, 0.6176, 0.4043], ["Al", 0.9993, 0.2543, 0.3545], ["In", 0.2483, 0.9977, 0.3537], ["Al", 0.0026, 0.747, 0.3573], ["In", 0.2514, 0.5068, 0.3575], ["Al", 0.5123, 0.2637, 0.3531], ["In", 0.7505, 0.9979, 0.3565], ["Al", 0.5016, 0.747, 0.3558], ["In", 0.7551, 0.5034, 0.3591], ["As", 0.1142, 0.125, 0.3109], ["As", 0.3858, 0.375, 0.3109], ["As", 0.1142, 0.625, 0.3109], ["As", 0.3858, 0.875, 0.3109], ["As", 0.6142, 0.125, 0.3109], ["As", 0.8858, 0.375, 0.3109], ["As", 0.6142, 0.625, 0.3109], ["As", 0.8858, 0.875, 0.3109], ["Al", 0.0, 0.0, 0.2664], ["In", 0.25, 0.25, 0.2664], ["Al", 0.0, 0.5, 0.2664], ["In", 0.25, 0.75, 0.2664], ["Al", 0.5, 0.0, 0.2664], ["In", 0.75, 0.25, 0.2664], ["Al", 0.5, 0.5, 0.2664], ["In", 0.75, 0.75, 0.2664], ["As", 0.1142, 0.375, 0.222], ["As", 0.3858, 0.125, 0.222], ["As", 0.1142, 0.875, 0.222], ["As", 0.3858, 0.625, 0.222], ["As", 0.6142, 0.375, 0.222], ["As", 0.8858, 0.125, 0.222], ["As", 0.6142, 0.875, 0.222], ["As", 0.8858, 0.625, 0.222], ["Al", 0.0, 0.25, 0.1776], ["In", 0.25, 0.0, 0.1776], ["Al", 0.0, 0.75, 0.1776], ["In", 0.25, 0.5, 0.1776], ["Al", 0.5, 0.25, 0.1776], ["In", 0.75, 0.0, 0.1776], ["Al", 0.5, 0.75, 0.1776], ["In", 0.75, 0.5, 0.1776], ["As", 0.1142, 0.125, 0.1332], ["As", 0.3858, 0.375, 0.1332], ["As", 0.1142, 0.625, 0.1332], ["As", 0.3858, 0.875, 0.1332], ["As", 0.6142, 0.125, 0.1332], ["As", 0.8858, 0.375, 0.1332], ["As", 0.6142, 0.625, 0.1332], ["As", 0.8858, 0.875, 0.1332], ["Al", 0.0012, 0.0016, 0.0893], ["In", 0.2615, 0.2396, 0.0871], ["Al", 0.0106, 0.4896, 0.0922], ["In", 0.2488, 0.7517, 0.0871], ["Al", 0.5058, 0.9913, 0.0887], ["In", 0.7554, 0.2425, 0.0869], ["Al", 0.5083, 0.4902, 0.0909], ["In", 0.753, 0.7438, 0.0889], ["As", 0.1135, 0.3655, 0.0473], ["As", 0.4101, 0.1181, 0.0416], ["As", 0.1076, 0.8742, 0.0404], ["As", 0.3919, 0.6165, 0.0483], ["As", 0.5995, 0.3542, 0.0468], ["As", 0.9114, 0.1324, 0.0431], ["As", 0.6085, 0.8589, 0.0432], ["As", 0.8958, 0.6086, 0.0503], ["Al", 0.0654, 0.2591, 0.9811], ["In", 0.2493, 0.0154, 0.0036], ["Al", 0.9704, 0.7448, 0.0026], ["In", 0.2712, 0.4742, 0.007], ["Al", 0.4949, 0.242, 0.9811], ["In", 0.7757, 0.983, 0.0162], ["Al", 0.5356, 0.6845, 0.0014], ["In", 0.7587, 0.4706, 0.0146], ["O", 0.6037, 0.9978, 0.7183], ["O", 0.7478, 0.0431, 0.9585], ["O", 0.3844, 0.3716, 0.4658], ["O", 0.2243, 0.8405, 0.7651], ["Si", 0.5732, 0.991, 0.8467], ["O", 0.5315, 0.8106, 0.6803], ["O", 0.9127, 0.4448, 0.6744], ["O", 0.3186, 0.1037, 0.8745], ["O", 0.6031, 0.3303, 0.5933], ["Si", 0.1832, 0.6229, 0.5156], ["Si", 0.8006, 0.7661, 0.6734], ["O", 0.4723, 0.9807, 0.8779], ["Si", 0.3017, 0.5922, 0.851], ["O", 0.8074, 0.8467, 0.8456], ["Si", 0.7917, 0.7873, 0.9434], ["O", 0.9068, 0.2707, 0.5547], ["O", 0.8145, 0.3372, 0.7318], ["Si", 0.4985, 0.9414, 0.6936], ["O", 0.2852, 0.5431, 0.5326], ["Sc", 0.4532, 0.3049, 0.6194], ["Si", 0.2922, 0.3357, 0.6904], ["O", 0.741, 0.8669, 0.7662], ["Si", 0.9105, 0.9482, 0.5023], ["Si", 0.3761, 0.584, 0.6986], ["O", 0.0214, 0.7007, 0.9564], ["Si", 0.272, 0.4367, 0.5653], ["Sc", 0.1769, 0.4625, 0.9073], ["O", 0.0834, 0.6476, 0.636], ["O", 0.2041, 0.6197, 0.8832], ["O", 0.6628, 0.1557, 0.5466], ["O", 0.9185, 0.3924, 0.4831], ["Si", 0.9786, 0.5623, 0.8623], ["Si", 0.7966, 0.4244, 0.6485], ["O", 0.2968, 0.7606, 0.9383], ["O", 0.004, 0.2523, 0.701], ["Si", 0.7328, 0.0468, 0.5622], ["Si", 0.856, 0.1229, 0.786], ["Si", 0.7324, 0.9592, 0.7301], ["O", 0.2481, 0.2966, 0.7353], ["Si", 0.1508, 0.9529, 0.6475], ["O", 0.6671, 0.8467, 0.9368], ["O", 0.6676, 0.4295, 0.915], ["Si", 0.2767, 0.2675, 0.9517], ["O", 0.5134, 0.5616, 0.7096], ["Si", 0.5262, 0.2208, 0.8041], ["Sc", 0.1329, 0.8483, 0.5483], ["O", 0.7895, 0.5328, 0.6179], ["O", 0.6832, 0.0047, 0.8821], ["Sc", 0.3335, 0.2921, 0.8503], ["O", 0.9937, 0.1295, 0.7876], ["O", 0.4145, 0.2925, 0.6778], ["O", 0.2747, 0.877, 0.868], ["O", 0.609, 0.2809, 0.771], ["O", 0.9361, 0.7594, 0.6766], ["O", 0.575, 0.0939, 0.815], ["O", 0.816, 0.363, 0.9707], ["O", 0.1159, 0.6449, 0.7572], ["Si", 0.715, 0.815, 0.8102], ["O", 0.4994, 0.287, 0.845], ["Si", 0.3007, 0.9534, 0.76], ["Si", 0.2416, 0.864, 0.9148], ["Si", 0.8865, 0.2187, 0.5991], ["O", 0.9051, 0.0474, 0.89], ["Si", 0.3648, 0.6451, 0.9273], ["Si", 0.6119, 0.6747, 0.5168], ["O", 0.9896, 0.2002, 0.9424], ["O", 0.6208, 0.2481, 0.9549], ["O", 0.2642, 0.9728, 0.6215], ["Si", 0.268, 0.1982, 0.7669], ["O", 0.1909, 0.2266, 0.8085], ["O", 0.7729, 0.8918, 0.69], ["Si", 0.2786, 0.043, 0.4863], ["O", 0.9842, 0.8626, 0.5298], ["O", 0.8453, 0.5501, 0.8484], ["O", 0.8036, 0.2472, 0.9021], ["Si", 0.3878, 0.0311, 0.6112], ["O", 0.3807, 0.6574, 0.6565], ["O", 0.05, 0.5321, 0.8205], ["O", 0.7295, 0.3643, 0.525], ["Si", 0.4069, 0.0538, 0.9157], ["O", 0.3873, 0.1613, 0.6012], ["O", 0.1949, 0.1709, 0.9761], ["O", 0.7811, 0.6604, 0.9281], ["O", 0.6848, 0.445, 0.6776], ["O", 0.5435, 0.7966, 0.5267], ["O", 0.0167, 0.4417, 0.746], ["O", 0.3962, 0.2091, 0.785], ["O", 0.148, 0.8462, 0.6799], ["Si", 0.6339, 0.5689, 0.6871], ["Si", 0.021, 0.5568, 0.7737], ["O", 0.8097, 0.0405, 0.8206], ["Si", 0.737, 0.3347, 0.7725], ["O", 0.5225, 0.0204, 0.9449], ["O", 0.0671, 0.8755, 0.6161], ["O", 0.8833, 0.8962, 0.4579], ["Si", 0.9261, 0.1835, 0.9008], ["O", 0.1845, 0.0918, 0.4526], ["Si", 0.7065, 0.6359, 0.6062], ["O", 0.4135, 0.6251, 0.8806], ["O", 0.3682, 0.435, 0.5992], ["O", 0.3491, 0.9817, 0.8052], ["O", 0.6478, 0.9468, 0.5789], ["Si", 0.492, 0.7267, 0.6444], ["O", 0.6536, 0.6327, 0.5627], ["O", 0.1921, 0.2853, 0.6608], ["Si", 0.6499, 0.9848, 0.9341], ["O", 0.2194, 0.979, 0.5225], ["O", 0.1062, 0.8686, 0.9166], ["O", 0.7246, 0.6998, 0.4928], ["O", 0.3023, 0.9745, 0.9377], ["O", 0.1619, 0.3658, 0.9609], ["O", 0.6044, 0.0949, 0.4602], ["O", 0.2973, 0.4747, 0.6935], ["O", 0.14, 0.0309, 0.8361], ["Si", 0.728, 0.3201, 0.9361], ["O", 0.5013, 0.7811, 0.6015], ["O", 0.9972, 0.6957, 0.8746], ["O", 0.8921, 0.609, 0.7729], ["O", 0.3955, 0.9352, 0.7258], ["O", 0.2959, 0.4551, 0.8453], ["Si", 0.819, 0.9762, 0.8632], ["O", 0.8083, 0.3035, 0.6271], ["O", 0.0076, 0.2096, 0.6217], ["O", 0.356, 0.1595, 0.4915], ["O", 0.8385, 0.8128, 0.9898], ["O", 0.4304, 0.9623, 0.5708], ["O", 0.7023, 0.6794, 0.8072], ["O", 0.1079, 0.6692, 0.5537], ["Si", 0.9406, 0.3686, 0.7146], ["Si", 0.7915, 0.5745, 0.8047], ["Si", 0.3894, 0.2878, 0.5064], ["O", 0.809, 0.2463, 0.7997], ["O", 0.6486, 0.5959, 0.99], ["O", 0.2362, 0.0736, 0.7494], ["O", 0.2664, 0.3064, 0.9041], ["Si", 0.0799, 0.2056, 0.6629], ["O", 0.5958, 0.8717, 0.8249], ["Sc", 0.0328, 0.5511, 0.5892], ["O", 0.9094, 0.4951, 0.5534], ["Si", 0.0078, 0.7713, 0.9148], ["O", 0.7627, 0.7501, 0.6255], ["O", 0.291, 0.3228, 0.5369], ["Si", 0.238, 0.7028, 0.767], ["O", 0.372, 0.9557, 0.4629], ["O", 0.8905, 0.8483, 0.9165], ["O", 0.7309, 0.6632, 0.6982], ["O", 0.1102, 0.5596, 0.481], ["O", 0.8223, 0.0958, 0.5961], ["O", 0.109, 0.0699, 0.668], ["Si", 0.2724, 0.9987, 0.8455], ["O", 0.2299, 0.7474, 0.5008], ["O", 0.1446, 0.4368, 0.5821], ["O", 0.3282, 0.6659, 0.7329], ["O", 0.4858, 0.6679, 0.9508], ["O", 0.5938, 0.6212, 0.6405], ["Si", 0.8687, 0.3854, 0.5292], ["O", 0.8076, 0.0699, 0.7436], ["O", 0.2996, 0.5382, 0.9473], ["O", 0.7963, 0.9866, 0.5254], ["O", 0.5175, 0.3025, 0.5208], ["Si", 0.5349, 0.8747, 0.567], ["Sc", 0.6372, 0.5819, 0.9284], ["Si", 0.0787, 0.1511, 0.8254], ["O", 0.3938, 0.1747, 0.9419], ["O", 0.9871, 0.0577, 0.4911], ["Si", 0.6317, 0.2904, 0.5486], ["O", 0.5332, 0.5797, 0.4944], ["O", 0.465, 0.0045, 0.6521], ["O", 0.3707, 0.3344, 0.9819], ["O", 0.0145, 0.2143, 0.8622], ["Si", 0.0567, 0.7687, 0.6528], ["O", 0.0155, 0.4745, 0.8962], ["O", 0.7244, 0.4628, 0.7891], ["O", 0.2936, 0.6628, 0.8093]]}, "structure_after_r2scan": {"lattice_angstrom": [[11.771, 0.0, 0.0], [0.0, 11.771, 0.0], [0.0, 0.0, 33.133]], "sites_fractional": [["Al", 0.02, 0.0313, 0.443], ["In", 0.2492, 0.2472, 0.4257], ["Al", 0.9933, 0.495, 0.4538], ["In", 0.2755, 0.8, 0.4417], ["Al", 0.4928, 0.0219, 0.4407], ["In", 0.7074, 0.2167, 0.439], ["Al", 0.4728, 0.5058, 0.4548], ["In", 0.7776, 0.7833, 0.4397], ["As", 0.1006, 0.3841, 0.4004], ["As", 0.3947, 0.131, 0.3881], ["As", 0.1097, 0.8802, 0.3988], ["As", 0.3859, 0.6367, 0.4039], ["As", 0.6061, 0.3898, 0.4053], ["As", 0.8832, 0.1357, 0.3991], ["As", 0.6071, 0.8769, 0.4012], ["As", 0.8938, 0.6259, 0.4033], ["Al", 0.9971, 0.2536, 0.3542], ["In", 0.2471, 0.9971, 0.3532], ["Al", 0.0017, 0.7471, 0.3558], ["In", 0.2505, 0.5065, 0.3576], ["Al", 0.5115, 0.2647, 0.3534], ["In", 0.7492, 0.9998, 0.3562], ["Al", 0.5027, 0.7506, 0.3556], ["In", 0.7525, 0.5032, 0.3587], ["As", 0.1142, 0.125, 0.3109], ["As", 0.3858, 0.375, 0.3109], ["As", 0.1142, 0.625, 0.3109], ["As", 0.3858, 0.875, 0.3109], ["As", 0.6142, 0.125, 0.3109], ["As", 0.8858, 0.375, 0.3109], ["As", 0.6142, 0.625, 0.3109], ["As", 0.8858, 0.875, 0.3109], ["Al", 0.0, 0.0, 0.2664], ["In", 0.25, 0.25, 0.2664], ["Al", 0.0, 0.5, 0.2664], ["In", 0.25, 0.75, 0.2664], ["Al", 0.5, 0.0, 0.2664], ["In", 0.75, 0.25, 0.2664], ["Al", 0.5, 0.5, 0.2664], ["In", 0.75, 0.75, 0.2664], ["As", 0.1142, 0.375, 0.222], ["As", 0.3858, 0.125, 0.222], ["As", 0.1142, 0.875, 0.222], ["As", 0.3858, 0.625, 0.222], ["As", 0.6142, 0.375, 0.222], ["As", 0.8858, 0.125, 0.222], ["As", 0.6142, 0.875, 0.222], ["As", 0.8858, 0.625, 0.222], ["Al", 0.0, 0.25, 0.1776], ["In", 0.25, 0.0, 0.1776], ["Al", 0.0, 0.75, 0.1776], ["In", 0.25, 0.5, 0.1776], ["Al", 0.5, 0.25, 0.1776], ["In", 0.75, 0.0, 0.1776], ["Al", 0.5, 0.75, 0.1776], ["In", 0.75, 0.5, 0.1776], ["As", 0.1142, 0.125, 0.1332], ["As", 0.3858, 0.375, 0.1332], ["As", 0.1142, 0.625, 0.1332], ["As", 0.3858, 0.875, 0.1332], ["As", 0.6142, 0.125, 0.1332], ["As", 0.8858, 0.375, 0.1332], ["As", 0.6142, 0.625, 0.1332], ["As", 0.8858, 0.875, 0.1332], ["Al", 0.0004, 0.0022, 0.0878], ["In", 0.2595, 0.2415, 0.0877], ["Al", 0.0073, 0.4923, 0.0913], ["In", 0.2457, 0.754, 0.0876], ["Al", 0.5037, 0.9936, 0.0877], ["In", 0.7542, 0.245, 0.0866], ["Al", 0.5074, 0.4906, 0.0904], ["In", 0.7507, 0.7461, 0.0884], ["As", 0.1093, 0.3627, 0.0471], ["As", 0.4065, 0.1232, 0.0397], ["As", 0.1045, 0.8717, 0.0384], ["As", 0.3893, 0.619, 0.0489], ["As", 0.5949, 0.3519, 0.0456], ["As", 0.91, 0.1356, 0.0406], ["As", 0.6056, 0.8603, 0.0416], ["As", 0.8913, 0.6107, 0.0479], ["Al", 0.0544, 0.2478, 0.9809], ["In", 0.2454, 0.0166, 0.0023], ["Al", 0.9628, 0.747, 0.9997], ["In", 0.2671, 0.4755, 0.0089], ["Al", 0.4827, 0.246, 0.9781], ["In", 0.7697, 0.9877, 0.013], ["Al", 0.5263, 0.6878, 0.0007], ["In", 0.7492, 0.4754, 0.0126], ["O", 0.5886, 0.0124, 0.7163], ["O", 0.7366, 0.049, 0.9556], ["O", 0.3761, 0.391, 0.465], ["O", 0.2118, 0.8512, 0.7632], ["Si", 0.5591, 0.9982, 0.8428], ["O", 0.5191, 0.8263, 0.6775], ["O", 0.8986, 0.4528, 0.6699], ["O", 0.3012, 0.1118, 0.8724], ["O", 0.5807, 0.3606, 0.5893], ["Si", 0.1646, 0.6398, 0.513], ["Si", 0.788, 0.7816, 0.6704], ["O", 0.4569, 0.9911, 0.8733], ["Si", 0.2973, 0.5835, 0.8462], ["O", 0.7953, 0.8574, 0.8407], ["Si", 0.781, 0.7909, 0.9407], ["O", 0.8951, 0.2797, 0.5506], ["O", 0.8003, 0.3474, 0.7278], ["Si", 0.4846, 0.9565, 0.691], ["O", 0.2693, 0.5657, 0.5313], ["Sc", 0.4316, 0.3272, 0.6151], ["Si", 0.2799, 0.3546, 0.6883], ["O", 0.727, 0.8797, 0.7623], ["Si", 0.8994, 0.9725, 0.5035], ["Si", 0.3649, 0.6005, 0.6973], ["O", 0.0131, 0.7039, 0.9529], ["Si", 0.2568, 0.4602, 0.5639], ["Sc", 0.1427, 0.4695, 0.9137], ["O", 0.0681, 0.6651, 0.6327], ["O", 0.1888, 0.5855, 0.875], ["O", 0.6458, 0.1709, 0.5536], ["O", 0.9042, 0.4038, 0.4801], ["Si", 0.964, 0.5674, 0.8591], ["Si", 0.7819, 0.4359, 0.6441], ["O", 0.2756, 0.7595, 0.9307], ["O", 0.9914, 0.2626, 0.6978], ["Si", 0.7221, 0.0606, 0.5617], ["Si", 0.8433, 0.1351, 0.7825], ["Si", 0.7176, 0.9732, 0.7268], ["O", 0.2396, 0.3089, 0.7327], ["Si", 0.1427, 0.9678, 0.6445], ["O", 0.6573, 0.8527, 0.934], ["O", 0.6547, 0.435, 0.9118], ["Si", 0.2634, 0.2735, 0.9489], ["O", 0.5028, 0.5761, 0.7067], ["Si", 0.5157, 0.2268, 0.8017], ["Sc", 0.116, 0.8643, 0.5469], ["O", 0.7762, 0.5477, 0.6151], ["O", 0.6692, 0.0112, 0.8784], ["Sc", 0.3274, 0.3035, 0.8483], ["O", 0.9808, 0.1408, 0.7842], ["O", 0.4019, 0.3149, 0.674], ["O", 0.2588, 0.8863, 0.8638], ["O", 0.5966, 0.2907, 0.7688], ["O", 0.9236, 0.7784, 0.674], ["O", 0.5631, 0.0975, 0.8096], ["O", 0.803, 0.3689, 0.9678], ["O", 0.1082, 0.6519, 0.7569], ["Si", 0.7013, 0.8251, 0.8059], ["O", 0.4931, 0.283, 0.8447], ["Si", 0.2862, 0.9652, 0.7572], ["Si", 0.2284, 0.8713, 0.9106], ["Si", 0.8765, 0.231, 0.5955], ["O", 0.8916, 0.052, 0.8869], ["Si", 0.3505, 0.6458, 0.9268], ["Si", 0.6044, 0.6923, 0.5142], ["O", 0.9789, 0.1999, 0.9399], ["O", 0.6077, 0.2542, 0.9517], ["O", 0.258, 0.9809, 0.6191], ["Si", 0.2563, 0.2111, 0.7647], ["O", 0.1771, 0.2385, 0.8058], ["O", 0.7567, 0.907, 0.6863], ["Si", 0.262, 0.0533, 0.4853], ["O", 0.9622, 0.8887, 0.5345], ["O", 0.8304, 0.5671, 0.8447], ["O", 0.7918, 0.2523, 0.8997], ["Si", 0.3778, 0.0477, 0.6088], ["O", 0.3675, 0.6745, 0.6553], ["O", 0.0307, 0.5296, 0.8171], ["O", 0.7155, 0.3701, 0.5221], ["Si", 0.394, 0.0607, 0.9121], ["O", 0.3686, 0.1782, 0.6], ["O", 0.1874, 0.1684, 0.9726], ["O", 0.7671, 0.6637, 0.9261], ["O", 0.6715, 0.4584, 0.6736], ["O", 0.5343, 0.8134, 0.5243], ["O", 0.0037, 0.4528, 0.7413], ["O", 0.3839, 0.22, 0.7836], ["O", 0.1361, 0.8625, 0.6774], ["Si", 0.6225, 0.5827, 0.6837], ["Si", 0.0096, 0.5643, 0.7707], ["O", 0.7956, 0.0541, 0.8172], ["Si", 0.7241, 0.3455, 0.769], ["O", 0.5113, 0.027, 0.9405], ["O", 0.0564, 0.8925, 0.6137], ["O", 0.89, 0.913, 0.4585], ["Si", 0.9138, 0.1878, 0.8984], ["O", 0.1684, 0.0863, 0.4498], ["Si", 0.694, 0.6513, 0.6035], ["O", 0.3972, 0.6206, 0.8806], ["O", 0.3459, 0.4631, 0.6002], ["O", 0.3358, 0.994, 0.8021], ["O", 0.6432, 0.9549, 0.5777], ["Si", 0.4785, 0.7423, 0.6419], ["O", 0.6409, 0.6491, 0.5604], ["O", 0.1789, 0.3063, 0.6585], ["Si", 0.6391, 0.9905, 0.931], ["O", 0.2057, 0.9939, 0.5232], ["O", 0.0929, 0.877, 0.9136], ["O", 0.7204, 0.7197, 0.4925], ["O", 0.295, 0.9757, 0.9345], ["O", 0.1453, 0.3606, 0.9617], ["O", 0.5949, 0.105, 0.4617], ["O", 0.283, 0.493, 0.693], ["O", 0.1259, 0.0407, 0.8319], ["Si", 0.7154, 0.3262, 0.9333], ["O", 0.4853, 0.7977, 0.599], ["O", 0.9948, 0.6993, 0.8715], ["O", 0.8824, 0.6207, 0.7691], ["O", 0.3796, 0.948, 0.7223], ["O", 0.3219, 0.4586, 0.829], ["Si", 0.8045, 0.9863, 0.8588], ["O", 0.7919, 0.3161, 0.6215], ["O", 0.9968, 0.2293, 0.6186], ["O", 0.3256, 0.1811, 0.4887], ["O", 0.8312, 0.816, 0.9866], ["O", 0.4271, 0.984, 0.5684], ["O", 0.6893, 0.6901, 0.8014], ["O", 0.0849, 0.6853, 0.5501], ["Si", 0.9265, 0.3789, 0.7106], ["Si", 0.7801, 0.5868, 0.8003], ["Si", 0.376, 0.3053, 0.5041], ["O", 0.7985, 0.2594, 0.7961], ["O", 0.6355, 0.5964, 0.9876], ["O", 0.2233, 0.0866, 0.7468], ["O", 0.2544, 0.3274, 0.9023], ["Si", 0.0699, 0.2224, 0.6595], ["O", 0.5816, 0.8778, 0.8217], ["Sc", 0.0135, 0.5668, 0.5861], ["O", 0.8916, 0.504, 0.551], ["Si", 0.9976, 0.7763, 0.9116], ["O", 0.7516, 0.7646, 0.6226], ["O", 0.2886, 0.3454, 0.5379], ["Si", 0.2289, 0.7135, 0.767], ["O", 0.3625, 0.9689, 0.4646], ["O", 0.8786, 0.8489, 0.9127], ["O", 0.7198, 0.6769, 0.6948], ["O", 0.0959, 0.572, 0.4788], ["O", 0.8195, 0.1042, 0.5938], ["O", 0.104, 0.0878, 0.6633], ["Si", 0.2576, 0.009, 0.8423], ["O", 0.2099, 0.7649, 0.4986], ["O", 0.1268, 0.4548, 0.578], ["O", 0.3213, 0.6799, 0.733], ["O", 0.4693, 0.6731, 0.9506], ["O", 0.581, 0.6372, 0.6376], ["Si", 0.8544, 0.3947, 0.5259], ["O", 0.7941, 0.0831, 0.7401], ["O", 0.2769, 0.5477, 0.9489], ["O", 0.7781, 0.0148, 0.5206], ["O", 0.5055, 0.3005, 0.5177], ["Si", 0.5264, 0.8902, 0.5649], ["Sc", 0.6225, 0.586, 0.9264], ["Si", 0.0657, 0.1617, 0.8222], ["O", 0.3816, 0.1823, 0.9378], ["O", 0.9788, 0.0776, 0.491], ["Si", 0.6154, 0.3044, 0.5474], ["O", 0.5279, 0.5962, 0.4918], ["O", 0.4551, 0.0225, 0.6498], ["O", 0.3585, 0.3387, 0.9795], ["O", 0.001, 0.2208, 0.8597], ["Si", 0.0441, 0.786, 0.6501], ["O", 0.9871, 0.4789, 0.8943], ["O", 0.7138, 0.4742, 0.7849], ["O", 0.2823, 0.6769, 0.81]]}, "definitions": "The barrier for holes is the channel's valence edge less the insulator's, and that for electrons is the insulator's conduction edge less the channel's. By our own rule, the glass's valence edge passes over one filled level for every 20 anions, which in oxides usually puts it 0.2 to 0.7 eV under the highest, and with nitrogen can put it further. Its conduction edge passes over up to as many empty levels that are spread over fewer than ten atoms.", "run_times": ["r²SCAN and HSE06 on the channel's crystal in our DFT code (8 atoms): 322 s on 16 vCPUs (Intel Xeon).", "melt, quench and vibrations of the glass with PET-MAD, 6 runs (115 atoms): 929 to 3,135 s each on 4 vCPUs (AMD EPYC, Intel Xeon).", "r²SCAN relaxation of the glass in our DFT code, 6 runs (115 atoms): 183 to 496 s each on 16 vCPUs (AMD EPYC, Intel Xeon).", "levels of the glass in our DFT code, once with HSE06 and twice with dielectric-dependent PBE0, 6 runs (115 atoms): 244 to 432 s each on 16 vCPUs (AMD EPYC, Intel Xeon).", "melt and quench of the insulator on the channel with PET-MAD, 10 runs (262 atoms): 617 to 1,680 s each on 16 vCPUs (AMD EPYC, Intel Xeon).", "r²SCAN relaxation of the stack in our DFT code, 10 runs (262 atoms): 230 to 549 s each on 16 vCPUs (AMD EPYC, Intel Xeon)."]}